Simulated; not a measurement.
{"series": "Loss of SH from M(OMe)3(SH) as a radical, in the gas", "what_changes": "the central atom, M", "about": "These values are gathered from the members' own records, and the series may have further members that aren't given here. A pair of members is compared in the methods that have both. The methods disagree on it if two put it in opposite orders, each by more than any stated margin, and it's otherwise too close to tell if one is within that margin. Signs are counted likewise. A percentage is null where the mean size is within the margin. Agreement between methods doesn't show that they're right.", "quantities": [{"quantity": "the reaction's enthalpy at 298 K, in kJ/mol", "methods_and_checks": [{"for": ["Zr(OMe)3(SH)", "Hf(OMe)3(SH)"], "about": "Single points, in Gaussian bases, on PBE0-D3(BJ) structures, with shared vibrational and spin–orbit terms. CCSD(T) is in a triple-zeta basis, with MP2's correction to quadruple zeta. A member may never have been made. The check that follows covers only the members that are marked as within it. On 30 measured transition metals' bond enthalpies (nearly all to F, Cl or methyl, and none of them to Zr or Hf), ωB97M-V is off by a mean of 18 kJ/mol (4.8%), and passes the marks that were set beforehand."}, {"for": ["Si(OMe)3(SH)"], "about": "Single points, in Gaussian bases, on PBE0-D3(BJ) structures, with shared vibrational and spin–orbit terms. CCSD(T) is in a triple-zeta basis, with MP2's correction to quadruple zeta. A member may never have been made. The check that follows covers only the members that are marked as within it. On 36 measured main-group bond enthalpies (nearly all to H, halogens or alkyls, and none of them to Ga or In), ωB97M-V is off by a mean of 10 kJ/mol (3.1%), and passes the marks that were set beforehand."}], "members": [{"member": "Zr(OMe)3(SH)", "ωB97M-V": 381.0, "PBE0-D3(BJ)": 375.7, "r²SCAN-D4": 373.8, "ωB97M(2)": 379.9, "CCSD(T)": 376.9}, {"member": "Hf(OMe)3(SH)", "ωB97M-V": 401.2, "PBE0-D3(BJ)": 392.3, "r²SCAN-D4": 390.0, "ωB97M(2)": 399.0, "CCSD(T)": 397.2}, {"member": "Si(OMe)3(SH)", "ωB97M-V": 415.3, "PBE0-D3(BJ)": 397.2, "r²SCAN-D4": 388.8, "ωB97M(2)": 410.5, "CCSD(T)": 405.2}], "agreement": {"margin": 4.0, "all methods": {"on_each_member's_sign": {"agree": 3, "disagree": 0}, "on_each_pair's_order": {"agree": 2, "disagree": 0, "too_close_to_tell": 1}}, "PBE0-D3(BJ) against ωB97M-V": {"on_each_member's_sign": {"agree": 3, "disagree": 0}, "on_each_pair's_order": {"agree": 3, "disagree": 0}, "mean_difference": -10.8, "mean_absolute_difference_as_percent_of_the_mean_size": 2.7, "mean_absolute_difference_in_changes_between_members_as_percent_of_their_mean_size": 37.3}, "r²SCAN-D4 against ωB97M-V": {"on_each_member's_sign": {"agree": 3, "disagree": 0}, "on_each_pair's_order": {"agree": 2, "disagree": 0, "too_close_to_tell": 1}, "mean_difference": -15.0, "mean_absolute_difference_as_percent_of_the_mean_size": 3.7, "mean_absolute_difference_in_changes_between_members_as_percent_of_their_mean_size": 56.3}, "ωB97M(2) against ωB97M-V": {"on_each_member's_sign": {"agree": 3, "disagree": 0}, "on_each_pair's_order": {"agree": 3, "disagree": 0}, "mean_difference": -2.7, "mean_absolute_difference_as_percent_of_the_mean_size": 0.7, "mean_absolute_difference_in_changes_between_members_as_percent_of_their_mean_size": 10.8}, "CCSD(T) against ωB97M-V": {"on_each_member's_sign": {"agree": 3, "disagree": 0}, "on_each_pair's_order": {"agree": 3, "disagree": 0}, "mean_difference": -6.07, "mean_absolute_difference_as_percent_of_the_mean_size": 1.5, "mean_absolute_difference_in_changes_between_members_as_percent_of_their_mean_size": 17.8}}}, {"quantity": "the length of the bond that breaks, in Å", "methods_and_checks": ["Relaxed in PBE0-D3(BJ), in the DFT code. On 33 measured gas-phase bond lengths, PBE0-D3(BJ) is off by a mean of 0.009 Å (0.5%), and passes the marks that were set beforehand."], "members": [{"member": "Zr(OMe)3(SH)", "PBE0-D3(BJ)": 2.494}, {"member": "Hf(OMe)3(SH)", "PBE0-D3(BJ)": 2.47}, {"member": "Si(OMe)3(SH)", "PBE0-D3(BJ)": 2.126}]}]}